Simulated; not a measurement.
{"formula": "Mo2OF8", "space_group": "C2/m", "property": "effective masses", "method": {"name": "r²SCAN+U+rVV10 without spin–orbit coupling or phonons, as the bare bands' conductivity masses, averaged over each edge's carriers at 300 K", "program": "The DFT code and BoltzTraP2 26.3.1"}, "notes": ["A carrier's mass is the harmonic mean over directions.", "The distance to the next band is the least at one k-point, among the states within 0.1 eV of the edge.", "A density-of-states mass is that of one band with both spins which would hold as many carriers.", "The moments are held in their order, which a real crystal may have lost at 300 K. Another order, even of nearly the same energy, can halve or double a heavy mass.", "Values are capped at 50 mₑ. A heavier mass is only rough, and the interpolation's noise can make it far too light.", "These masses can depend strongly on the U, and with the same U two codes differed by a quarter in one of our tests. Real carriers in such a crystal may hop as small polarons, which are left out.", "Coordinates of k are in the reciprocal axes of the conventional cell.", "The remaining notes are on the crystal's structure and ground state.", "r²SCAN+U+rVV10 can choose the wrong magnetic order, or give one to a crystal that really has none.", "A U can give moments to a compound with one d electron that really has none, as it does the metal SrVO₃, and VO₂, whose ions really pair."], "caution": "Some of these results are doubtful; see the notes after them.", "structure": {"cell": {"a": 5.839, "b": 8.698, "c": 6.43, "beta": 88.72}, "sites": [["Mo", "4i", 0.1187, 0, 0.2627], ["O", "2a", 0, 0, 0], ["F", "4i", 0.191, 0, 0.5762], ["F", "4i", 0.4207, 0, 0.1902], ["F", "8j", 0.0885, 0.2108, 0.2928]], "relaxed_in": "r²SCAN+U+rVV10 (U = 2.7 eV on Mo)", "starting_structure": "a calculated one from the Alexandria database"}, "values": {"electron_mass_mₑ": 2.3, "electron_masses_by_direction_mₑ": {"at 7° from c": 0.84, "at 7° from the normal to the bc plane": 7.1, "along b": "over 50"}, "electron_density_of_states_mass_mₑ": 4.8, "effective_density_of_conduction_states_at_300_K_per_cm3": 2.6e+20, "conduction_bottom_at": "zone-boundary point k = (0.5, 0.5, 0)", "distance_to_the_next_conduction_band_of_its_spin_eV": 0.15, "distance_to_the_conduction_bottom_of_the_other_spin_eV": 0.93, "hole_mass_mₑ": 18, "hole_masses_by_direction_mₑ": {"at 8° from c": 7.5, "along b": 44, "at 8° from the normal to the bc plane": "over 50"}, "hole_density_of_states_mass_mₑ": 12, "effective_density_of_valence_states_at_300_K_per_cm3": 1e+21, "valence_top_at": "zone-boundary point k = (0, 1, 0)", "distance_to_the_next_valence_band_of_its_spin_eV": 0.11, "distance_to_the_valence_top_of_the_other_spin_eV": "over 3"}, "ground_state": {"method": "r²SCAN+U+rVV10", "program": "dft", "energy_above_hull_meV_per_atom": 76, "magnetic_order": "ferromagnetic", "kind_of_order_is_decided_in_this_method": false}, "notes_on_the_results": {"notes": ["Electrons, whose edge lies at the zone-boundary point k = (0.5, 0.5, 0): 0.84 mₑ at 7° from c, 7.08 at 7° from the normal to the bc plane and over 59000 along b, with a harmonic mean of 2.26. Their density-of-states mass, that of one band with both spins which would hold as many carriers as all their valleys do, is 4.78 mₑ. At the edge's own wavevector, the next band of its spin lies 0.28 eV higher. Among the states within 0.1 eV of the edge, that vertical distance falls to about 0.15 eV. The other spin's edge lies about 0.93 eV higher.", "Holes, whose edge lies at the zone-boundary point k = (0, 1, 0): 7.48 mₑ at 8° from c, 44.2 along b and 140 at 8° from the normal to the bc plane, with a harmonic mean of 18.3. Their density-of-states mass, that of one band with both spins which would hold as many carriers as all their valleys do, is 12.0 mₑ. At the edge's own wavevector, the next band of its spin lies 0.43 eV lower. Among the states within 0.1 eV of the edge, that vertical distance falls to about 0.11 eV. The other spin's edge lies about 3.06 eV lower.", "The remaining notes are on the crystal's structure and ground state.", "The magnetic order is undecided, since the lowest states are too close to rank with confidence.", "The gap in r²SCAN+U+rVV10 may be too narrow, but a U on Mo or W can also open a gap in a crystal that is really a metal.", "A U works against bonds between atoms of Mo or W, and favours moments in their place: in our tests with r²SCAN, it removed the pairs of MoO₂'s measured structure, and took the real La₂Mo₂O₇ from 9 to 67 meV per atom above the hull. Here such atoms have moments and lie near enough to bond, so those moments, the structure and any gap may be false, and the crystal may seem more stable than it is."], "on_the_method": {"known_error": "We have no test on magnets or on bands as narrow as its holes', whose masses depend strongly on the functional and the U, and whose real carriers often hop as small polarons."}}, "run_times": {"this_property": ["r²SCAN+U+rVV10 single point with band energies, 6 runs (11 atoms, 240 k-points, spin-polarised): from 12 s (bands at 1 k-point) to 22 s (bands at 320 k-points) on 16 vCPUs (AMD EPYC), summing to 1.8 min.", "BoltzTraP2, band interpolation and Boltzmann transport (11 atoms, 4 bands, 627 irreducible k-points): 11 s on 4 vCPUs (AMD EPYC).", "Together these used 29 vCPU-minutes."]}}